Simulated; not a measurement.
{"material": "amorphous SiO₂/largely crystalline HfO₂ with an oxide layer of 50% V and 50% Y", "family": "dipole layers between amorphous silica and largely crystalline hafnia", "design": {"dopant": "V", "codopant": "Y", "share": 50}, "added_cations_1e14_per_cm2": {"V": 3.63, "Y": 3.63}, "method": "Learned potentials made this structure. NEP89 quenched the two films, and PET-MAD relaxed them, and then, with every mass set to 25 u, melted the middle of the stack at 5000 K, held it at 3200 K for 4.5 ps, cooled it to 1400 K in 9 ps and then to 100 K, and relaxed it. r²SCAN at 500 eV (PAW, Γ point, dipole correction) then relaxed it for up to 12 steps, towards 0.12 eV/Å. Atoms tagged 0 stayed where the potentials put them, and those tagged 2 moved as one body. The undoped stacks' and crystalline oxides' values were calculated beforehand in the DFT code, with the same PAW files. A threshold shift is the vacuum step of a blank, which is the same stack with a layer of HfO₂, less this stack's.", "check_against_measurements": "This method missed its check: for six elements, differences between mean shifts were 0.32 V off, where 0.25 was allowed and predicting no change gives 0.44. That supports a large change's direction, and not its size. The other quantities are unchecked. No measured shift was compared for V. Measured with Y alone, in other stacks: −0.14 V for 0.1 nm of its oxide, and −0.22 V for 0.7 nm (Zheng et al., IEEE Transactions on Electron Devices, 2022).", "limits": "There is no silicon channel, gate metal or fixed charge, and the layer was put at the interface by hand. The potentials have no explicit long-range electrostatics. PET-MAD's energies favour large dipoles more than r²SCAN's do, so it probably exaggerates differences between layers. The slab's free faces can set its gap. The melt's height is fixed by an assumed volume for each oxide, which the added thickness mostly repeats.", "note": "This is one small glass. Its step scatters from glass to glass by 0.6 to 1.2 V, depending on the layer, so only the mean of many is a prediction. A state's shares are as the DFT code divides it among the atoms, and another division would give other shares.", "zero_of_the_shifts": "The blank only adds HfO₂ to HfO₂, which should shift nothing, yet its vacuum step lies 0.26 ± 0.05 V from that of the stack with no layer, for an unknown cause. So the zero of these shifts is unsure by about that much, and those from the blank were mostly more negative than the measured ones. This layer's mean shift is negative from the blank and positive from the stack with no layer, so the calculation doesn't show which way it moves a threshold.", "threshold_shift_of_all_cells_V": {"mean": -0.261, "standard_error": 0.068, "cells": 127, "mean_from_the_stack_with_no_layer": 0.007}, "r2SCAN": {"vacuum_step_hafnia_less_silica_eV": -0.989, "slab_gap_eV": 2.563, "highest_filled_state_shares": {"O": 0.93, "Si": 0.02, "Hf": 0.01, "V": 0.03, "Y": 0.01}, "lowest_empty_state_shares": {"O": 0.29, "Si": 0.01, "Hf": 0.01, "V": 0.68, "Y": 0.01}, "threshold_shift_V": 0.193, "largest_force_left_eV_per_angstrom": 0.106, "dopants": {"V": {"effective_coordination_number": 3.84, "oxygen_bond_angstrom": 1.706, "share_of_its_oxygens_on_Si": 0.12, "share_of_its_oxygens_on_Hf": 0.5}, "Y": {"effective_coordination_number": 5.03, "oxygen_bond_angstrom": 2.226, "share_of_its_oxygens_on_Si": 0.15, "share_of_its_oxygens_on_Hf": 0.6}}, "Si_O_Si_bridges": 45, "oxygens_on_one_Si": 6, "O_O_bonds": 0}, "structure_from_the_learned_potentials": {"cell_angstrom": [10.5, 10.5, 30.0], "elements": "O Si O O Si O O O Si O O O Si Si O O Si O O Si Si Si O O O O O O O Si Si O O Si O Si Si O Si O O O O O O O Si O O Si O Si O Si O Si O O O Si O O O Si O O Si Si O O O O O O Hf O O Hf O Hf O Hf O O Hf O O O O O O Hf O O Hf Hf O O Hf O Hf O O O O O O Hf Hf Hf O Hf O Hf Hf O Hf O O O O Hf O O O Hf Hf O O Hf O O O Hf O O Hf O O O Hf O O O V O V O O O O O O O Y O O O Y O V V Y O Y O O O", "tags": "111010011110011110000000011011011100110100001000111110100110100100001011222122221211212122112121111122112111112221121122112212211222121112221221111111111111111111111111", "positions_angstrom": [[1.409, 8.518, 9.71], [0.584, 9.703, 10.606], [5.941, 6.133, 9.302], [5.727, 4.44, 7.531], [4.491, 7.513, 11.947], [9.86, 3.636, 6.131], [4.069, 10.345, 7.87], [7.502, 7.942, 10.707], [3.486, 1.125, 11.794], [6.976, 3.98, 9.962], [4.871, 5.975, 12.377], [3.89, 1.062, 5.527], [5.192, 7.603, 6.315], [6.254, 1.32, 11.069], [0.486, 6.23, 10.569], [3.004, 6.149, 9.514], [1.53, 6.872, 9.492], [2.062, 2.992, 5.88], [9.553, 6.292, 6.289], [6.739, 4.906, 8.689], [4.602, 10.347, 6.325], [10.162, 10.208, 6.757], [0.714, 2.523, 8.068], [4.682, 3.587, 5.443], [3.867, 2.398, 7.786], [3.083, 9.996, 16.945], [1.697, 10.32, 19.1], [0.279, 1.008, 5.96], [9.099, 2.486, 9.528], [8.462, 8.618, 9.592], [3.622, 2.554, 6.166], [5.73, 1.451, 9.502], [5.005, 1.696, 12.013], [7.06, 8.912, 11.976], [6.201, 0.14, 6.492], [4.479, 6.776, 9.159], [1.366, 3.046, 13.172], [0.657, 0.855, 10.316], [4.22, 1.172, 8.812], [3.387, 10.236, 12.602], [7.399, 4.626, 5.555], [4.439, 8.884, 5.617], [8.222, 4.952, 8.002], [5.248, 6.187, 5.521], [6.827, 10.361, 11.286], [1.017, 6.368, 7.997], [5.783, 4.693, 5.939], [9.318, 7.638, 8.625], [8.099, 8.937, 13.162], [0.096, 5.265, 11.775], [2.991, 7.726, 12.495], [2.289, 9.101, 13.046], [0.994, 9.461, 12.137], [8.778, 4.847, 6.456], [6.732, 7.992, 17.047], [7.301, 9.563, 6.995], [8.658, 9.953, 6.216], [3.317, 0.983, 10.151], [10.321, 2.499, 13.273], [10.303, 7.266, 7.381], [7.56, 2.28, 11.632], [10.142, 0.188, 8.311], [4.367, 7.405, 7.686], [8.278, 3.335, 10.607], [7.586, 9.566, 8.598], [0.325, 8.695, 6.727], [10.347, 1.604, 9.079], [0.586, 2.57, 6.452], [9.189, 4.367, 11.487], [6.732, 8.081, 6.592], [9.508, 9.415, 10.501], [4.559, 7.866, 10.362], [8.711, 9.435, 22.542], [5.212, 6.712, 22.742], [1.712, 8.186, 24.127], [10.151, 8.155, 20.299], [3.453, 1.79, 24.551], [10.458, 0.35, 23.021], [5.205, 4.182, 22.545], [10.458, 5.598, 23.028], [8.613, 5.427, 18.664], [5.214, 8.185, 24.132], [3.671, 0.091, 20.848], [6.257, 6.733, 14.68], [6.959, 0.348, 23.028], [3.374, 7.91, 20.738], [6.957, 1.788, 24.556], [10.191, 3.099, 19.658], [10.462, 9.481, 24.494], [1.709, 6.711, 22.74], [9.332, 4.465, 15.118], [3.395, 6.547, 19.079], [1.708, 1.462, 22.735], [4.945, 7.884, 18.887], [8.706, 2.934, 24.132], [8.79, 4.461, 20.279], [6.927, 5.43, 20.893], [3.44, 5.107, 20.805], [0.148, 1.218, 19.157], [5.141, 5.253, 18.778], [1.706, 2.934, 24.129], [6.965, 9.481, 24.505], [3.121, 2.202, 17.147], [8.7, 0.422, 19.055], [3.461, 7.042, 24.551], [9.69, 7.231, 15.622], [0.566, 1.107, 17.141], [6.779, 1.338, 19.217], [3.429, 1.022, 19.03], [5.379, 4.138, 20.386], [10.458, 1.787, 24.552], [3.459, 5.599, 23.026], [8.71, 6.712, 22.74], [1.514, 8.85, 20.419], [1.567, 4.15, 20.237], [8.708, 1.465, 22.739], [8.524, 3.188, 13.702], [7.082, 8.235, 20.266], [3.464, 9.484, 24.503], [10.463, 7.039, 24.556], [10.459, 0.168, 20.94], [8.693, 9.406, 20.493], [5.217, 9.432, 22.546], [5.209, 1.461, 22.742], [7.257, 3.043, 20.077], [8.712, 8.185, 24.129], [6.958, 5.597, 23.03], [5.892, 10.048, 15.615], [0.05, 5.332, 20.925], [3.458, 0.348, 23.025], [6.949, 4.23, 24.506], [1.715, 9.433, 22.542], [6.882, 1.675, 17.243], [5.206, 2.936, 24.131], [1.748, 7.651, 18.743], [2.224, 4.887, 18.491], [5.15, 9.135, 20.489], [8.7, 4.184, 22.548], [6.963, 7.038, 24.557], [1.706, 4.183, 22.546], [4.918, 8.803, 17.061], [10.451, 4.23, 24.502], [3.454, 4.233, 24.503], [4.893, 2.341, 19.568], [7.153, 0.727, 15.845], [5.627, 8.458, 12.596], [10.329, 5.838, 14.915], [1.907, 8.837, 14.571], [5.225, 10.347, 18.675], [2.038, 1.053, 14.809], [2.421, 2.121, 12.397], [1.277, 4.253, 12.042], [2.027, 2.246, 19.826], [4.675, 4.582, 14.94], [1.627, 8.022, 16.504], [3.637, 7.189, 16.866], [6.797, 0.17, 20.909], [8.489, 10.288, 16.018], [6.911, 6.648, 18.74], [10.296, 6.089, 13.159], [5.678, 5.415, 13.867], [2.136, 0.942, 16.378], [7.788, 8.299, 15.127], [1.328, 5.912, 15.741], [2.932, 4.353, 16.224], [1.827, 3.668, 14.569], [7.053, 4.498, 13.381], [7.453, 1.823, 14.535]]}, "structure_after_r2SCAN": {"cell_angstrom": [10.5, 10.5, 30.0], "elements": "O Si O O Si O O O Si O O O Si Si O O Si O O Si Si Si O O O O O O O Si Si O O Si O Si Si O Si O O O O O O O Si O O Si O Si O Si O Si O O O Si O O O Si O O Si Si O O O O O O Hf O O Hf O Hf O Hf O O Hf O O O O O O Hf O O Hf Hf O O Hf O Hf O O O O O O Hf Hf Hf O Hf O Hf Hf O Hf O O O O Hf O O O Hf Hf O O Hf O O O Hf O O Hf O O O Hf O O O V O V O O O O O O O Y O O O Y O V V Y O Y O O O", "tags": "111010011110011110000000011011011100110100001000111110100110100100001011222122221211212122112121111122112111112221121122112212211222121112221221111111111111111111111111", "positions_angstrom": [[1.396, 8.508, 9.704], [0.577, 9.701, 10.595], [5.945, 6.136, 9.299], [5.727, 4.44, 7.531], [4.491, 7.445, 11.937], [9.86, 3.636, 6.131], [4.069, 10.345, 7.87], [7.52, 7.904, 10.699], [3.508, 1.079, 11.794], [6.951, 3.952, 9.948], [4.838, 5.88, 12.29], [3.89, 1.062, 5.527], [5.192, 7.603, 6.315], [6.246, 1.259, 11.038], [0.483, 6.205, 10.563], [3.005, 6.146, 9.516], [1.527, 6.863, 9.493], [2.062, 2.992, 5.88], [9.553, 6.292, 6.289], [6.739, 4.906, 8.689], [4.602, 10.347, 6.325], [10.162, 10.208, 6.757], [0.714, 2.523, 8.068], [4.682, 3.587, 5.443], [3.867, 2.398, 7.786], [2.983, 9.86, 16.832], [1.606, 10.192, 18.984], [0.279, 1.008, 5.96], [9.085, 2.484, 9.476], [8.461, 8.614, 9.589], [3.622, 2.554, 6.166], [5.733, 1.432, 9.478], [5.023, 1.658, 12.005], [7.05, 8.857, 11.966], [6.201, 0.14, 6.492], [4.479, 6.776, 9.159], [1.325, 2.969, 13.1], [0.652, 0.859, 10.316], [4.22, 1.172, 8.812], [3.403, 10.185, 12.599], [7.399, 4.626, 5.555], [4.439, 8.884, 5.617], [8.222, 4.952, 8.002], [5.248, 6.187, 5.521], [6.747, 10.278, 11.254], [1.017, 6.368, 7.997], [5.783, 4.693, 5.939], [9.318, 7.638, 8.625], [8.09, 8.926, 13.15], [0.081, 5.2, 11.734], [2.998, 7.679, 12.492], [2.284, 9.056, 13.027], [1.005, 9.449, 12.115], [8.778, 4.847, 6.456], [6.577, 7.785, 16.917], [7.301, 9.563, 6.995], [8.658, 9.953, 6.216], [3.325, 0.957, 10.152], [10.301, 2.369, 13.149], [10.303, 7.266, 7.381], [7.587, 2.173, 11.554], [10.142, 0.188, 8.311], [4.367, 7.405, 7.686], [8.258, 3.3, 10.572], [7.586, 9.566, 8.598], [0.325, 8.695, 6.727], [10.347, 1.604, 9.079], [0.586, 2.57, 6.452], [9.162, 4.334, 11.445], [6.732, 8.081, 6.592], [9.499, 9.422, 10.499], [4.562, 7.864, 10.366], [8.618, 9.272, 22.464], [5.119, 6.549, 22.663], [1.62, 8.023, 24.049], [10.082, 8.033, 20.225], [3.361, 1.627, 24.472], [10.366, 0.186, 22.942], [5.112, 4.019, 22.466], [10.366, 5.435, 22.95], [8.522, 5.29, 18.575], [5.121, 8.022, 24.053], [3.55, -0.076, 20.769], [6.375, 6.427, 14.519], [6.867, 0.185, 22.95], [3.29, 7.764, 20.675], [6.865, 1.624, 24.478], [10.103, 2.97, 19.565], [10.369, 9.318, 24.416], [1.617, 6.548, 22.661], [9.244, 4.296, 15.034], [3.298, 6.403, 19.03], [1.616, 1.299, 22.657], [4.849, 7.734, 18.811], [8.613, 2.771, 24.054], [8.702, 4.328, 20.19], [6.833, 5.287, 20.804], [3.347, 4.967, 20.736], [0.052, 1.09, 19.077], [5.034, 5.091, 18.695], [1.613, 2.771, 24.05], [6.872, 9.318, 24.426], [3.01, 2.065, 17.092], [8.607, 0.296, 18.993], [3.368, 6.879, 24.472], [9.575, 7.058, 15.548], [0.452, 0.985, 17.052], [6.693, 1.194, 19.149], [3.336, 0.901, 18.98], [5.293, 3.992, 20.31], [10.365, 1.624, 24.474], [3.367, 5.436, 22.948], [8.618, 6.549, 22.662], [1.443, 8.744, 20.34], [1.466, 4.003, 20.172], [8.616, 1.302, 22.66], [8.498, 2.981, 13.636], [7.003, 8.103, 20.139], [3.371, 9.321, 24.424], [10.37, 6.876, 24.477], [10.388, 0.029, 20.852], [8.612, 9.263, 20.414], [5.124, 9.269, 22.468], [5.117, 1.298, 22.664], [7.168, 2.909, 19.97], [8.62, 8.022, 24.05], [6.866, 5.434, 22.951], [5.801, 9.906, 15.541], [-0.044, 5.188, 20.849], [3.366, 0.185, 22.947], [6.856, 4.067, 24.427], [1.623, 9.27, 22.463], [6.769, 1.542, 17.163], [5.113, 2.773, 24.052], [1.676, 7.534, 18.673], [2.134, 4.745, 18.43], [5.066, 8.981, 20.412], [8.607, 4.021, 22.469], [6.87, 6.875, 24.478], [1.613, 4.02, 22.467], [4.808, 8.668, 17.004], [10.358, 4.067, 24.423], [3.362, 4.07, 24.424], [4.805, 2.185, 19.53], [7.08, 0.549, 15.808], [5.648, 8.34, 12.624], [10.264, 5.668, 14.888], [1.852, 8.764, 14.531], [5.125, 10.2, 18.6], [1.956, 0.99, 14.737], [2.459, 2.083, 12.402], [1.247, 4.153, 11.945], [1.927, 2.099, 19.772], [4.581, 4.454, 14.845], [1.539, 7.913, 16.457], [3.538, 7.06, 16.783], [6.704, 0.022, 20.831], [8.364, 10.06, 16.104], [6.803, 6.482, 18.634], [10.305, 5.981, 13.145], [5.631, 5.182, 13.734], [2.028, 0.814, 16.304], [7.69, 8.136, 15.053], [1.228, 5.787, 15.771], [2.855, 4.24, 16.175], [1.697, 3.621, 14.51], [6.922, 4.162, 13.241], [7.504, 1.555, 14.452]]}, "run_times": ["melt and quench of 2 cells with the learned potential PET-MAD, 64 runs (168 atoms): 2,280 to 5,525 s each on 4 vCPUs (AMD EPYC, Intel Xeon).", "r²SCAN relaxation, 128 runs (168 atoms): 89 to 735 s each on 16 vCPUs (AMD EPYC, Intel Xeon).", "HSE06 single point, 4 runs (168 atoms): 454 to 712 s each on 16 vCPUs (AMD EPYC)."]}